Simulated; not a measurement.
{"formula": "Sr3Cu3Ga", "space_group": "C2/m", "property": "Bader charges", "method": {"name": "r²SCAN, with Bader's analysis of the density", "program": "our DFT code", "known_error": "In our tests on over 100 crystals, our DFT code's and VASP's mean charges of an element differed by 0.01 e in the median, and by about 0.3 e at most, in perchlorates, where our DFT code's match a calculation with all the electrons."}, "notes": ["Sites are numbered by element in the order of the structure's list, and are given only where an element's atoms differ by 0.05 e or more.", "A Bader charge is not an oxidation state: in a salt it's usually smaller, and in an alloy it also counts how the atoms share the space.", "Our own script averages the atoms' charges, and gives any maximum of the density on a bond between two like atoms of a non-metal or metalloid to those atoms.", "Electrons between the atoms, as in an electride, count as an atom's unless the density has a maximum there."], "values": {"mean_charges_e": {"Sr": 1.25, "Cu": -1.02, "Ga": -0.69}, "charges_of_unlike_sites_e": {"Sr1": 1.3, "Sr2": 1.2, "Sr3": 1.24, "Cu1": -0.67, "Cu2": -1.19, "Cu3": -1.21}, "mean_basin_volumes_Å3": {"Sr": 23.1, "Cu": 29.8, "Ga": 25.8}}, "structure": {"cell": {"a": 11.757, "b": 4.407, "c": 15.207, "beta": 110.5}, "sites": [["Sr", "4i", 0.0272, 0, 0.387], ["Sr", "4i", 0.1032, 0, 0.9224], ["Sr", "4i", 0.2441, 0, 0.2301], ["Cu", "4i", 0.301, 0, 0.464], ["Cu", "4i", 0.4158, 0, 0.9223], ["Cu", "4i", 0.4418, 0, 0.7669], ["Ga", "4i", 0.2559, 0, 0.6104]], "relaxed_in": "r²SCAN", "starting_structure": "a calculated one from the Alexandria database"}, "ground_state": {"method": "r²SCAN", "program": "our DFT code", "energy_above_hull_meV_per_atom": 57, "magnetic_order": "none"}, "run_times": {"this_property": ["Our DFT code, r²SCAN single point with Bader charges (14 atoms, 288 k-points): 21 s on 16 vCPUs (AMD EPYC)."]}}